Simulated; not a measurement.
{"formula": "Ni4Ga3Si", "space_group": "R3", "property": "orbital make-up of the electronic states", "method": {"name": "r²SCAN, with Löwdin's projections of the states", "program": "our DFT code", "known_error": "In our tests on 61 crystals, our DFT code and VASP agreed within 0.05 eV on a centre and 1 point on a share nine times in ten, but another choice of orbitals often changes a share by 10 to 60% of itself, and typically moves a centre by 0.1 eV, or by 0.3 for an early metal's d and 0.7 for a metal's p."}, "notes": ["Our DFT code projects the states on free atoms' orbitals, made orthogonal by Löwdin's method, and our own script averages over energy, so counts and shares are approximate.", "A shell's centre is the mean energy of the middle 80% of its filled states, over all its element's atoms, and its marks are the means around their 10% and 90% points. Its count includes its share of the bonds, so a formally empty shell has one too.", "Energies are from the Fermi level, and states are counted down to −12 eV, or −17 for Ga 4s, Ga 4p and Si 3p. A shell may have gaps between its marks, so its centre is a mean and needn't be a level. Weight in a distant band can pull a mark far out, and the centre too.", "Densities of states are of both spins, and are converged to about 5%, except beside narrow peaks and in dips. Those at the Fermi level are averaged over about 0.1 eV, so beside a steep edge they take in its tail.", "The rest of the states lies in shells that aren't named, such as most elements' outer s, or in no orbital, as between the atoms. Most metals' empty p shells aren't projected on, so their neighbours' counts and shares take in part of that weight."], "structure": {"cell": {"a": 6.511, "c": 7.789}, "sites": [["Ni", "3a", 0, 0, 0], ["Ni", "9b", 0.0302, 0.2625, 0.4924], ["Ga", "9b", 0.1085, 0.709, 0.918], ["Si", "3a", 0, 0, 0.7093]], "relaxed_in": "r²SCAN", "starting_structure": "a calculated one from the Materials Project"}, "values": {"filled_shells": {"Ni 3d": {"electrons_per_atom": 8.9, "centre_eV": -2.55, "lower_mark_eV": -4.2, "upper_mark_eV": -1.3}, "Ga 4s": {"electrons_per_atom": 1.1, "centre_eV": -7.64, "lower_mark_eV": -11.2, "upper_mark_eV": -3.0}, "Ga 4p": {"electrons_per_atom": 2.4, "centre_eV": -4.94, "lower_mark_eV": -9.9, "upper_mark_eV": -1.6}, "Si 3p": {"electrons_per_atom": 2.9, "centre_eV": -5.03, "lower_mark_eV": -8.9, "upper_mark_eV": -1.7}}, "states_at_the_fermi_level_per_eV_per_atom": 0.24, "mean_states_per_eV_per_atom_in_ranges_from_the_fermi_level": {"−1.5 to 0 eV": 0.47, "−0.3 to 0 eV": 0.2, "0 to 0.3 eV": 0.32, "0 to 1.5 eV": 0.29}, "shares_at_the_fermi_level_percent": {"Ni 3d": 58, "Ga 4p": 22, "Si 3p": 8, "Ga 4s": 6, "the rest": 6}, "states_at_the_fermi_level_per_eV_per_atom_of_its_element": {"Ni 3d": 0.28, "Ga 4s": 0.04, "Ga 4p": 0.14, "Si 3p": 0.15}}, "ground_state": {"method": "r²SCAN", "program": "our DFT code", "energy_above_hull_meV_per_atom": 36, "magnetic_order": "none"}, "notes_on_the_results": {"notes": ["Within 1.5 eV of the Fermi level the density of states, per eV and atom and averaged over about 0.1 eV, is highest (1.15) at the lower end of that range. Within 1.5 eV of the Fermi level it is lowest (0.14) at −0.45 eV."]}, "run_times": {"this_property": ["Our DFT code, r²SCAN single point with density of states (8 atoms, 8×8×8 k-mesh, 15×15×15 k-mesh for the density of states): 43 s on 16 vCPUs (AMD EPYC)."]}}